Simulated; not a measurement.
{"case": "As in place of Ge or Si at the interface of CoSi₂(001) on Si₀.₅Ge₀.₅(001)", "method": "The results below are calculated by density functional theory, and not measured. Each follows the name of its functional. The learned potential PET-MAD relaxed 291 starting structures. From its lowest and displacements of the best, r²SCAN in our DFT code (PAW, 500 eV, Gaussian smearing of 0.1 eV) relaxed 24 to 0.02 eV/Å on a shifted 3×3 k-mesh, and gave the listed sites' values on 5×5. The slab has a dipole correction. Its two ends are held, at the distance that PET-MAD's relaxation or else the clean cell gave, unless r²SCAN's stress across it was over 0.3 GPa and so reset that. HSE06, also in our DFT code, ran on the whole cell at r²SCAN's structures. Its value is its difference from r²SCAN on 3×3, added to r²SCAN's. Taking that on 2×2 instead moves the energies and shifts that are given by up to 0.08 eV. For 5 of HSE06's sites our DFT code warned that a state with a gap or unpaired electrons might lie lower, which wasn't pursued. Band edges are the bulk crystal's in the same functional, placed in the cell by the potential at its atoms. For the lower density, only each region's lowest site, and any undistorted rival of a distorted one, were relaxed again by r²SCAN in a wider cell, with spin where they had it and values on 3×3. The meshes leave a change of under about 0.03 eV between the densities unresolved. A site has spin only where a moment is given. Nothing has spin–orbit coupling.", "check_against_measurements": "This method failed its check against measurements: r²SCAN missed 14 segregation and partition energies at silicides and germanides by 0.46 eV (root mean square), against 0.28 eV for guessing zero, though nearly all of those rest on one study each and about half weren't at equilibrium. Its shifts at the lowest site missed 22 measured changes in the effective barrier, mostly at unknown densities of dopant, by 0.26 eV, against 0.29 eV for guessing no change, and had the right sign for only 11 of the 15 that were 0.1 eV or more. No measurement tested the segregation energy from the semiconductor's interior, which site is lowest, the barriers themselves, or any value in HSE06 or at the lower density.", "numerical_checks": "In 24 cases at contacts, r²SCAN single points in VASP came within 0.08 eV of our DFT code's for one segregation energy each and any shift, and a finer k-mesh moved those by up to 0.04 eV. A longer search found no lower site for that energy but for a form of Se in Si that only a dense sheet can take. A slab thinner by a fifth moved four dopants' energies at one contact by up to 0.07 eV from the semiconductor's interior and 0.13 eV from the metal's.", "limits": "This is one ordered interface at 0 K, with one dopant atom in each cell. It has no steps, dislocations, vacancies, clusters or second phases, which can dominate a real sample, and nothing tests whether so much of the dopant would dissolve.", "interface": "Calculated figures here are r²SCAN's, unless another method is named. CoSi₂ (fluorite type, space group Fm-3m, with a = 5.32 Å before straining) is laid with its (001) face on Si₀.₅Ge₀.₅(001), and its [1 0 0] direction along the semiconductor's [1 0 0]. The semiconductor has r²SCAN's own lattice, and the contact is strained to fit it, by +4.4% both along that direction and across it. That leaves it under a mean tension of 6.9 GPa, which a relaxed film lacks. That stress lowers a dopant's energy inside the contact by about 0.21 eV for each 5 Å³ that it adds, and does the opposite for one that shrinks the crystal. The SiGe is an ordered stand-in for the random alloy, in which every atom has two Si and two Ge neighbours. The Si₀.₅Ge₀.₅ ends in a plane of 2 Si and 2 Ge. The next plane has 2 Si, and the one over it 8 Si. At the interface, 2 Si lie off the contact's own sites, and are counted with it. The bonds from the semiconductor to the contact, up to 1.2 times the sum of the covalent radii, are 4 Si–Si of 2.29 to 2.39 Å and 4 Ge–Si of 2.34 to 2.42 Å. The slab has 29 Å of the semiconductor under 14 Å of the contact. The contact's far face is held on the strained crystal's sites, and is bare. Hydrogen closes every bond of the semiconductor's far face. The learned potential PET-MAD searched over where each crystal ends and how the two lie, with single atoms of Co and Si added or removed, and r²SCAN relaxed 10 of its lowest structures. The lowest of those was taken. Short anneals with that potential then found no lower arrangement of the same atoms. The search may have missed a lower structure, and kept only abrupt ones, so any mixing or further reaction of the two crystals is left out. The structure wasn't compared with a measured one.", "definitions": "The segregation energy is that of the cell with As on the lowest site found at the interface, less that with it on the lowest found in one side's interior, both in place of Ge or Si. It is negative where the dopant prefers the interface, which reaches from about 3.9 Å under the boundary to 3.8 Å over it. The boundary is the height at which Si₀.₅Ge₀.₅, below, meets CoSi₂. The energies in sites count from that lowest site at the interface. Every cell is neutral and has one dopant, so in an interior too the dopants form a sheet. Its carriers can pass to the other side, 1 to 2 nm away, so that reference isn't a bulk crystal's at a set Fermi level. The shift is the doped cell's barrier for electrons less the clean cell's, from the electrostatic potential at the deep atoms of each side, so that it includes any band bending in the first 1 to 2 nm. The barrier for holes changes by as much the other way. A barrier lies between the Fermi level and a band edge of bulk Si₀.₅Ge₀.₅, and is negative where the Fermi level is in that band. As was also tried in place of Co or as an interstitial, with DFT only where the potential put that near the lowest. Sites that replace different atoms are compared at the chemical potentials that the crystals Si, Ge and CoSi₂ set.", "warnings": ["In r²SCAN the fit leaves CoSi₂ under a mean tension of 6.9 GPa, which can move a misfitting dopant's energy there by tenths of an eV from a relaxed film's.", "Some of these results are doubtful; see the notes after them."], "dopant_density_in_1e14_per_cm2": 1.62, "segregation_energy_eV": {"from the interior of Si₀.₅Ge₀.₅": {"r2SCAN": -0.73, "HSE06": -0.85}, "from the interior of CoSi₂": {"r2SCAN": -0.71, "HSE06": -0.54}}, "electron_barrier_shift_eV": {"r2SCAN": -0.22, "HSE06": -0.3}, "lowest_site_at_the_interface": {"relaxed_in": "r2SCAN", "place": "the first atomic layer of CoSi₂", "sort": "in place of Si", "height_over_the_boundary_A": 0.4, "neighbours": "3 Si at 2.34 to 2.44 Å and 1 Ge at 2.42 Å", "replaces_atom": 101}, "partition_energy_eV": {"inside CoSi₂ less inside Si₀.₅Ge₀.₅": {"r2SCAN": -0.02, "HSE06": -0.31}}, "barriers_eV": {"r2SCAN": {"clean": {"for electrons": 0.4, "for holes": 0.2}, "doped": {"for electrons": 0.18, "for holes": 0.42}}, "HSE06": {"clean": {"for electrons": 0.59, "for holes": 0.34}, "doped": {"for electrons": 0.29, "for holes": 0.64}}}, "at_a_lower_density_in_r2SCAN": {"dopant_density_in_1e14_per_cm2": 0.81, "segregation_energy_eV": {"from the interior of Si₀.₅Ge₀.₅": -0.73, "from the interior of CoSi₂": -0.73}, "electron_barrier_shift_eV": -0.12, "neighbours_at_the_interface": "3 Si at 2.33 to 2.44 Å and 1 Ge at 2.41 Å"}, "sites": [{"relaxed_in": "r2SCAN", "place": "the interior of Si₀.₅Ge₀.₅", "sort": "in place of Si", "height_over_the_boundary_A": -15.7, "neighbours": "2 Si at 2.45 Å and 2 Ge at 2.51 Å", "replaces_atom": 44, "counts_as_the_interface": false, "energy_eV": {"r2SCAN": 0.81}, "raises_the_upper_ends_levels_against_the_lowers_by_eV": {"r2SCAN": 0.55}}, {"relaxed_in": "r2SCAN", "place": "the interior of Si₀.₅Ge₀.₅", "sort": "in place of Ge", "height_over_the_boundary_A": -15.7, "neighbours": "2 Si at 2.45 Å and 2 Ge at 2.51 Å", "replaces_atom": 46, "counts_as_the_interface": false, "energy_eV": {"r2SCAN": 0.73, "HSE06": 0.85}, "raises_the_upper_ends_levels_against_the_lowers_by_eV": {"r2SCAN": 0.53}}, {"relaxed_in": "r2SCAN", "place": "the seventh atomic layer of Si₀.₅Ge₀.₅", "sort": "in place of Ge", "height_over_the_boundary_A": -8.8, "neighbours": "2 Si at 2.44 to 2.45 Å and 2 Ge at 2.51 Å", "replaces_atom": 56, "counts_as_the_interface": false, "energy_eV": {"r2SCAN": 0.67}, "raises_the_upper_ends_levels_against_the_lowers_by_eV": {"r2SCAN": 0.47}}, {"relaxed_in": "r2SCAN", "place": "the third atomic layer of Si₀.₅Ge₀.₅", "sort": "in place of Si", "height_over_the_boundary_A": -3.2, "neighbours": "2 Si at 2.41 to 2.45 Å and 2 Ge at 2.51 to 2.52 Å", "replaces_atom": 79, "counts_as_the_interface": true, "energy_eV": {"r2SCAN": 0.44, "HSE06": 0.47}, "electron_barrier_shift_eV": {"r2SCAN": -0.46, "HSE06": -0.63}}, {"relaxed_in": "r2SCAN", "place": "the first atomic layer of Si₀.₅Ge₀.₅", "sort": "in place of Si", "height_over_the_boundary_A": -0.5, "neighbours": "3 Si at 2.35 to 2.54 Å and 1 Ge at 2.48 Å", "replaces_atom": 83, "counts_as_the_interface": true, "energy_eV": {"r2SCAN": 0.07}, "electron_barrier_shift_eV": {"r2SCAN": -0.37}}, {"relaxed_in": "r2SCAN", "place": "the first atomic layer of Si₀.₅Ge₀.₅", "sort": "in place of Ge", "height_over_the_boundary_A": -0.5, "neighbours": "3 Si at 2.35 to 2.52 Å and 1 Ge at 2.48 Å", "replaces_atom": 84, "counts_as_the_interface": true, "energy_eV": {"r2SCAN": 0.02, "HSE06": 0.02}, "electron_barrier_shift_eV": {"r2SCAN": -0.35, "HSE06": -0.48}}, {"relaxed_in": "r2SCAN", "place": "the first atomic layer of CoSi₂", "sort": "in place of Si", "height_over_the_boundary_A": 0.4, "neighbours": "3 Si at 2.34 to 2.44 Å and 1 Ge at 2.42 Å", "replaces_atom": 101, "counts_as_the_interface": true, "energy_eV": {"r2SCAN": 0.0, "HSE06": 0.0}, "electron_barrier_shift_eV": {"r2SCAN": -0.22, "HSE06": -0.3}}, {"relaxed_in": "r2SCAN", "place": "the interior of CoSi₂", "sort": "in place of Si", "height_over_the_boundary_A": 9.5, "neighbours": "4 Co at 2.35 Å and 2 Si at 2.60 to 2.62 Å", "replaces_atom": 135, "counts_as_the_interface": false, "energy_eV": {"r2SCAN": 0.71, "HSE06": 0.54}}], "change_in_an_electrons_potential_energy": {"about": "In r²SCAN, with the dopant on that lowest site: the median over the other atoms in slices of 4 Å, against the deep atoms of Si₀.₅Ge₀.₅.", "height_over_the_boundary_A": [-29, -25, -22, -19, -14, -10, -6, -2, 2, 6, 10, 13], "eV": [0.0, 0.0, 0.0, 0.0, 0.0, 0.0, 0.0, -0.01, 0.09, 0.18, 0.23, 0.22]}, "structures": {"about": "Cartesian positions in Å, both relaxed in r²SCAN. The doped one has the lowest site at the interface, and began from PET-MAD's relaxed structure. Atoms count from 1.", "cell": [[5.5488, 5.5488, 0.0], [-5.5488, 5.5488, 0.0], [0.0, 0.0, 58.5218]], "boundary_z": 37.38, "held_atoms": [1, 2, 3, 5, 17, 18, 19, 21, 33, 34, 35, 36, 37, 38, 39, 40, 140, 141, 142, 148, 149, 150, 156, 157, 158, 164, 165, 166], "clean": ["Si -1.168 4.295 7.867", "Ge 1.553 7.168 7.828", "Si -0.082 8.240 9.183", "Si -1.411 6.861 10.554", "Ge -2.792 5.506 9.125", "Ge 1.311 9.671 10.528", "Si 5.502 5.513 11.938", "Si -1.378 9.678 13.321", "Ge -2.764 8.304 11.919", "Ge 1.336 1.368 13.312", "Si -0.050 2.745 14.710", "Si 4.167 6.909 16.096", "Ge 2.784 5.526 14.701", "Ge 1.335 4.140 16.093", "Si -0.050 5.525 17.485", "Ge 2.783 8.302 17.483", "Si -1.167 9.845 7.867", "Ge 1.554 1.619 7.828", "Si -0.081 2.692 9.183", "Si 4.139 6.861 10.554", "Ge 2.757 5.506 9.125", "Ge 1.312 4.122 10.528", "Si -0.046 5.514 11.938", "Si -1.378 4.130 13.321", "Ge 2.785 8.304 11.919", "Ge 1.336 6.917 13.312", "Si -0.050 8.294 14.710", "Si -1.382 6.909 16.096", "Ge -2.765 5.526 14.701", "Ge 1.335 9.689 16.093", "Si 5.499 5.525 17.485", "Ge -2.765 8.302 17.483", "H -0.083 5.286 7.658", "H -1.570 3.881 6.498", "H 1.099 6.715 6.441", "H 2.569 8.284 7.572", "H -1.569 9.432 6.498", "H -0.082 10.836 7.658", "H 2.572 2.734 7.573", "H 1.099 1.168 6.441", "Si -1.381 4.140 18.874", "Ge 1.334 6.916 18.873", "Si -0.050 8.304 20.263", "Si -1.382 6.918 21.651", "Ge -2.766 5.530 20.262", "Ge 1.334 9.693 21.653", "Si 5.498 5.534 23.042", "Si -1.382 9.697 24.431", "Ge -2.765 8.307 23.041", "Ge 1.333 1.373 24.431", "Si -0.049 2.764 25.820", "Si 4.166 6.925 27.204", "Ge 2.780 5.534 25.820", "Ge 1.334 4.151 27.216", "Si -0.056 5.545 28.598", "Ge -2.761 2.760 28.600", "Si -1.381 9.689 18.874", "Ge 1.334 1.367 18.873", "Si -0.050 2.755 20.263", "Si 4.167 6.918 21.652", "Ge 2.783 5.530 20.262", "Ge 1.334 4.145 21.653", "Si -0.051 5.534 23.042", "Si -1.382 4.148 24.431", "Ge 2.784 8.307 23.041", "Ge 1.333 6.922 24.431", "Si -0.049 8.313 25.820", "Si -1.383 6.925 27.204", "Ge -2.768 5.534 25.820", "Ge 1.334 9.699 27.216", "Si 5.493 5.545 28.598", "Ge -2.761 8.309 28.600", "Si -1.382 4.156 29.988", "Ge 1.332 6.929 29.989", "Si -0.039 8.332 31.377", "Si -1.385 6.933 32.724", "Ge -2.782 5.529 31.378", "Ge 1.334 9.704 32.811", "Si 5.463 5.586 34.149", "Si 4.172 4.173 35.545", "Ge -2.724 8.289 34.161", "Ge 1.326 1.393 35.547", "Si 0.040 2.882 36.912", "Ge 2.626 5.392 36.900", "Si -3.279 5.077 39.275", "Si 5.376 5.679 39.401", "Co 1.346 6.929 40.480", "Si 2.763 8.290 41.833", "Si -0.056 8.303 41.805", "Co 1.348 4.157 43.040", "Si 2.729 5.538 44.360", "Si -0.033 5.538 44.366", "Si 0.428 8.790 39.238", "Si -2.690 8.188 39.405", "Co -1.428 4.158 40.479", "Si -0.069 5.572 41.832", "Si -2.796 5.562 41.812", "Co 4.122 6.932 43.100", "Si -0.033 2.777 44.358", "Si 2.729 8.325 44.367", "Si -1.434 6.941 37.823", "Si -1.382 9.705 29.988", "Ge 1.332 1.381 29.989", "Si -0.039 2.783 31.377", "Si -1.385 1.384 32.724", "Ge 2.767 5.529 31.377", "Ge 1.334 4.155 32.811", "Si -0.085 5.586 34.149", "Si -1.376 4.173 35.545", "Ge -2.724 2.740 34.161", "Ge 1.327 6.942 35.547", "Si 0.040 8.430 36.912", "Ge -2.923 5.392 36.900", "Si 2.270 5.076 39.275", "Si -0.173 5.679 39.401", "Co 1.346 1.380 40.480", "Si -2.786 8.290 41.833", "Si -0.056 2.754 41.805", "Co 1.348 9.706 43.040", "Si -2.820 5.538 44.360", "Si 5.515 5.538 44.366", "Si 0.428 3.241 39.238", "Si 2.859 8.188 39.405", "Co 4.121 4.158 40.479", "Si 5.480 5.572 41.832", "Si 2.753 5.562 41.812", "Co -1.427 6.932 43.100", "Si -0.033 8.325 44.358", "Si 2.729 2.776 44.367", "Si 4.115 6.941 37.823", "Co -1.427 4.157 45.639", "Co 1.348 1.383 45.639", "Co 1.348 6.932 45.639", "Co 4.122 4.157 45.639", "Si -0.037 5.542 46.917", "Si -2.815 5.543 46.927", "Co 4.122 6.932 48.193", "Si -0.040 2.770 49.479", "Si 2.735 8.318 49.486", "Co 4.122 4.157 50.751", "Si 5.509 5.544 52.022", "Si 2.734 5.544 52.022", "Si 2.732 2.773 46.917", "Si -0.038 2.771 46.927", "Co 1.347 9.706 48.196", "Si -2.814 5.545 49.479", "Si 5.508 5.545 49.486", "Co 1.347 6.932 50.751", "Si 2.735 8.318 52.022", "Si -0.041 8.318 52.022", "Si 2.732 8.321 46.917", "Si -0.038 8.320 46.927", "Co 1.347 4.157 48.196", "Si 2.735 5.545 49.479", "Si -0.041 5.545 49.486", "Co 1.347 1.383 50.751", "Si 2.735 2.769 52.022", "Si -0.041 2.770 52.022", "Si 5.511 5.542 46.917", "Si 2.733 5.543 46.927", "Co -1.427 6.932 48.193", "Si -0.040 8.319 49.479", "Si 2.735 2.769 49.486", "Co -1.427 4.157 50.751", "Si -0.040 5.544 52.022", "Si -2.815 5.544 52.022"], "doped": ["Si -1.168 4.295 7.865", "Ge 1.553 7.168 7.825", "Si -0.082 8.240 9.181", "Si -1.411 6.860 10.552", "Ge -2.792 5.506 9.123", "Ge 1.311 9.670 10.526", "Si 5.502 5.513 11.935", "Si -1.378 9.677 13.318", "Ge -2.764 8.304 11.916", "Ge 1.336 1.367 13.309", "Si -0.050 2.744 14.707", "Si 4.168 6.907 16.093", "Ge 2.783 5.524 14.698", "Ge 1.335 4.138 16.090", "Si -0.050 5.523 17.482", "Ge 2.783 8.299 17.480", "Si -1.167 9.845 7.865", "Ge 1.554 1.619 7.826", "Si -0.081 2.692 9.181", "Si 4.139 6.861 10.551", "Ge 2.757 5.507 9.122", "Ge 1.312 4.122 10.525", "Si -0.046 5.513 11.935", "Si -1.378 4.129 13.318", "Ge 2.785 8.304 11.916", "Ge 1.337 6.916 13.309", "Si -0.050 8.293 14.707", "Si -1.381 6.907 16.093", "Ge -2.766 5.524 14.698", "Ge 1.335 9.687 16.090", "Si 5.499 5.523 17.482", "Ge -2.765 8.299 17.479", "H -0.083 5.286 7.656", "H -1.570 3.881 6.496", "H 1.099 6.715 6.439", "H 2.569 8.284 7.570", "H -1.569 9.432 6.496", "H -0.082 10.836 7.656", "H 2.572 2.734 7.571", "H 1.099 1.168 6.439", "Si -1.381 4.137 18.871", "Ge 1.335 6.913 18.870", "Si -0.049 8.300 20.260", "Si -1.380 6.914 21.648", "Ge -2.766 5.526 20.259", "Ge 1.335 9.689 21.649", "Si 5.499 5.528 23.038", "Si -1.380 9.690 24.428", "Ge -2.764 8.301 23.039", "Ge 1.336 1.367 24.428", "Si -0.047 2.758 25.816", "Si 4.169 6.919 27.200", "Ge 2.783 5.528 25.816", "Ge 1.336 4.144 27.211", "Si -0.052 5.538 28.594", "Ge -2.757 2.753 28.597", "Si -1.381 9.685 18.871", "Ge 1.335 1.364 18.870", "Si -0.049 2.751 20.260", "Si 4.168 6.913 21.648", "Ge 2.783 5.526 20.259", "Ge 1.335 4.140 21.650", "Si -0.050 5.529 23.039", "Si -1.380 4.142 24.428", "Ge 2.785 8.302 23.038", "Ge 1.335 6.917 24.428", "Si -0.047 8.307 25.818", "Si -1.380 6.919 27.201", "Ge -2.767 5.528 25.818", "Ge 1.336 9.693 27.215", "Si 5.495 5.540 28.596", "Ge -2.759 8.303 28.596", "Si -1.379 4.150 29.985", "Ge 1.335 6.922 29.985", "Si -0.037 8.325 31.371", "Si -1.383 6.928 32.717", "Ge -2.780 5.523 31.371", "Ge 1.335 9.699 32.802", "Si 5.467 5.580 34.142", "Si 4.172 4.176 35.543", "Ge -2.716 8.280 34.162", "Ge 1.323 1.391 35.542", "Si 0.044 2.881 36.914", "Ge 2.619 5.382 36.904", "Si -3.289 5.065 39.318", "Si 5.363 5.686 39.404", "Co 1.334 6.926 40.461", "Si 2.760 8.287 41.838", "Si -0.061 8.297 41.825", "Co 1.348 4.154 43.047", "Si 2.731 5.539 44.370", "Si -0.034 5.536 44.376", "Si 0.435 8.795 39.276", "Si -2.707 8.202 39.426", "Co -1.429 4.166 40.459", "Si -0.067 5.566 41.854", "Si -2.793 5.563 41.834", "Co 4.122 6.930 43.089", "Si -0.036 2.772 44.368", "Si 2.731 8.320 44.368", "As -1.438 6.937 37.783", "Si -1.381 9.699 29.984", "Ge 1.334 1.377 29.986", "Si -0.036 2.778 31.378", "Si -1.385 1.379 32.721", "Ge 2.767 5.521 31.377", "Ge 1.336 4.150 32.817", "Si -0.088 5.587 34.150", "Si -1.374 4.165 35.541", "Ge -2.725 2.738 34.154", "Ge 1.332 6.939 35.546", "Si 0.094 8.480 36.921", "Ge -3.000 5.311 36.903", "Si 2.275 5.080 39.284", "Si -0.158 5.659 39.422", "Co 1.356 1.377 40.460", "Si -2.789 8.288 41.855", "Si -0.055 2.754 41.816", "Co 1.348 9.704 43.037", "Si -2.822 5.534 44.372", "Si 5.513 5.539 44.368", "Si 0.420 3.230 39.245", "Si 2.869 8.173 39.408", "Co 4.119 4.145 40.460", "Si 5.480 5.567 41.837", "Si 2.749 5.557 41.824", "Co -1.427 6.929 43.105", "Si -0.032 8.325 44.369", "Si 2.729 2.774 44.377", "Si 4.114 6.937 37.815", "Co -1.428 4.154 45.642", "Co 1.346 1.380 45.642", "Co 1.348 6.931 45.642", "Co 4.123 4.157 45.642", "Si -0.040 5.543 46.923", "Si -2.815 5.542 46.925", "Co 4.122 6.931 48.195", "Si -0.040 2.769 49.478", "Si 2.735 8.318 49.488", "Co 4.122 4.157 50.751", "Si 5.509 5.544 52.022", "Si 2.734 5.544 52.022", "Si 2.733 2.770 46.923", "Si -0.041 2.768 46.924", "Co 1.347 9.705 48.195", "Si -2.814 5.545 49.478", "Si 5.508 5.545 49.488", "Co 1.347 6.932 50.751", "Si 2.735 8.318 52.022", "Si -0.041 8.318 52.022", "Si 2.734 8.318 46.922", "Si -0.039 8.318 46.924", "Co 1.347 4.157 48.195", "Si 2.735 5.545 49.478", "Si -0.041 5.545 49.487", "Co 1.347 1.383 50.751", "Si 2.735 2.769 52.022", "Si -0.041 2.770 52.022", "Si 5.508 5.544 46.922", "Si 2.736 5.544 46.924", "Co -1.427 6.931 48.193", "Si -0.040 8.318 49.478", "Si 2.735 2.769 49.487", "Co -1.427 4.157 50.751", "Si -0.040 5.544 52.022", "Si -2.815 5.544 52.022"]}, "notes_on_the_results": {"warnings": ["In r²SCAN a site in the first atomic layer of Si₀.₅Ge₀.₅ is only 0.02 eV over the interface's lowest and gives a shift of −0.35 eV, so the shift hangs on which is taken.", "In r²SCAN a site in the first atomic layer of Si₀.₅Ge₀.₅ is only 0.07 eV over the interface's lowest and gives a shift of −0.37 eV, so the shift hangs on which is taken.", "On some of the other sites r²SCAN's Fermi level reaches a band edge, which limits their shifts."]}, "run_times": ["r²SCAN relaxation in our DFT code, 27 runs (166 atoms): 202 to 595 s each on 16 vCPUs (AMD EPYC).", "search of the dopant's sites with the learned potential PET-MAD (166 atoms): 539 s on 16 vCPUs (Intel Xeon).", "r²SCAN single point in our DFT code, 28 runs (2 to 166 atoms): 5 to 577 s each on 16 vCPUs (AMD EPYC).", "HSE06 single point in our DFT code, 12 runs (166 atoms): 201 to 460 s each on 32 vCPUs (AMD EPYC).", "HSE06 single point in our DFT code, 2 runs (2 atoms): 6 to 7 s each on 16 vCPUs (AMD EPYC).", "r²SCAN relaxation in our DFT code, 5 runs (332 atoms): 211 to 481 s each on 32 vCPUs (AMD EPYC).", "r²SCAN single point in our DFT code, 4 runs (332 atoms): 198 to 561 s each on 32 vCPUs (AMD EPYC).", "r²SCAN band edges of a bulk crystal in our DFT code, 2 runs (4 atoms): 8 to 9 s each on 16 vCPUs (AMD EPYC).", "HSE06 band edges of a bulk crystal in our DFT code (4 atoms): 20 s on 16 vCPUs (AMD EPYC)."]}